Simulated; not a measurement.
{"formula": "SrCo2Zn9", "space_group": "I4_1/amd", "property": "magnetic ground state among collinear orders", "method": {"name": "r²SCAN", "program": "dft", "known_error": "On metals of V to Ni other than oxides and halides in our tests, it told rightly whether a magnet has a net moment or is an antiferromagnet in 82 of 96, made strong magnets' net moments 14% too large on average, and gave moments to 13 of 22 that have no magnetic order. Its competing phases and elements may have used any of our builds. Put on one zero, their energies agreed within 0.13 meV per atom in nine of ten, but about one magnetic run in fifty ended in another state."}, "notes": ["The moments are spins alone, and a site's is that within a sphere whose radius is about 0.4 of its atom's shortest bond.", "r²SCAN puts the magnetic metals Cr, Fe and Co too low in energy beside many of their compounds, so one that has been made can seem unstable, most of all where that element is among its competing phases.", "Plain r²SCAN's moments in the antiferromagnetic metals that we tested were about right where the measured ones are large, but 1 to 2 μB too high where those are about 2 μB or less. Plain r²SCAN also gives moments, small or large, to many metals that have no magnetic order."], "caution": "Some of these results are doubtful; see the notes after them.", "structure": {"origin_choice": 2, "cell": {"a": 10.456, "c": 6.761}, "sites": [["Sr", "4a", 0, 0.75, 0.125], ["Co", "8d", 0, 0, 0.5], ["Zn", "4b", 0, 0.25, 0.375], ["Zn", "32i", 0.123, 0.0435, 0.1934]], "relaxed_in": "r²SCAN", "starting_structure": "a calculated one from the Alexandria database"}, "values": {"magnetic_order": "antiferromagnetic", "kind_of_order_is_decided_in_this_method": true, "net_moment_μB_per_formula_unit": 0.0, "site_moments_μB": {"Co": [1.52, -1.52]}, "list_of_orders": [{"order": "the ground state's order (spins opposed in all of the Co–Co pairs at 4.07 Å and none at 5.24 Å)", "energy_meV_per_magnetic_atom": -32}, {"order": "spins opposed in 3/4 of the Co–Co pairs at 4.07 Å and 1/4 at 5.24 Å", "energy_meV_per_magnetic_atom": -18.0}, {"order": "spins opposed in half of the Co–Co pairs at 4.07 Å and half at 5.24 Å", "energy_meV_per_magnetic_atom": -8.6}, {"order": "spins opposed in half of the Co–Co pairs at 4.07 Å and all at 5.24 Å", "energy_meV_per_magnetic_atom": -6.8}, {"order": "parallel spins", "energy_meV_per_magnetic_atom": 0}]}, "ground_state": {"method": "r²SCAN", "program": "dft", "energy_above_hull_meV_per_atom": 65}, "notes_on_the_results": {"notes": ["By their coarse meshes of k-points, the list's energies can be several meV off.", "Spins are opposed in all of the Co–Co pairs at 4.06 Å and in none at 5.23 Å. The spins form alternating (100) layers, 2.6 Å apart.", "This is the lowest state found from 11 collinear starts. The list's distances and energies, per Co, are from rougher runs with fewer k-points, on the structure relaxed from parallel spins. With the two compared states relaxed and with the full k-points, this state lies 35 meV per Co below parallel spins. The list leaves out further states, from −2.5 up."]}}